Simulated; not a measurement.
{"subject": "A step of wet etching: the Mo–O bond of MoO₂(OH)–OMoO₂OH, attacked in water by F⁻, with 6 further water molecules", "context": "The cluster is a free molecule that stands for one site of MoO₃, as on the metal in an oxidising bath, with no lattice to hold it. A metal starts with at most four neighbours here, fewer than it has in many solids, and so may react far more easily than its film. Its levels include its uptake of water, which is taken to be fast, so they aren't like for like with a nonmetal's. It can take up only the case's own few waters, which it shares with any second metal, so it may still have too few. The etchant is met in ammonium fluoride and buffered HF. Clusters and etchants are crossed systematically, so this needn't be a workable etch, and one step's rate isn't a film's etch rate.", "cluster_smiles": "[O]=[Mo](=[O])([OH])[O:2][Mo:1](=[O])(=[O])[OH]", "etchant_smiles": "[F-:3]", "numbered_atoms": "1 is the centre, 2 leaves it, and 3 or an atom like it attacks. Protons on N, O, S and halogens are free to move, so the names are of the starting forms.", "total_charge": -1, "method": {"search": "A learned potential (OrbMol-v2), with a correction for the solvent that we fitted to DFT, searched at random for the complexes, intermediates and saddles, with protons passing directly or by way of the other molecules. It kept only paths on which the named etchant breaks the named bond, though a water may bind the centre too, and which leave the cluster's other bonds whole. So an attack by another of the molecules, on another bond or on a capping group may be faster. It also left out structures with a further bridge to a metal, which can be much lower. Most of that search ran on a quicker network that we taught to copy the potential, which then refined the lowest. A second search tried more of the waters on each metal, and other ways of sharing them and their protons, at the minima and saddles of the likelier paths, and a third did so again at those that then seemed to decide the barrier. DFT converged those that seemed clearly lower, and ωB97M-V chose among them. B3LYP-D4 binds each of a metal's ligands about 10 kJ/mol more weakly than ωB97M-V. That, and its liking for H₃O⁺, were then allowed for in choosing those forms, the paths and the side wells. All structures are closed shells, so no path by way of radicals, or of the solid's own electrons and holes, was searched.", "structures_and_vibrations": "B3LYP-D4 in PySCF, in a C-PCM continuum of water with SMD's radii (but at least 2 Å for metals), then converged the lowest candidates, followed each saddle downhill to both its ends by relaxations in short steps, and gave the vibrations, by differences of its forces. Its basis is def2-SVP on H to F, and def2-TZVP on heavier atoms without the main groups' f functions, with diffuse functions on N, chalcogens and halogens. Every structure, vibration and energy here is from DFT or beyond. ", "energies": "Final energies are single points by PySCF, in the def2-TZVPD basis with density fitting, in SMD's continuum of water at 25 °C, with SMD18's radii for Br and I and at least 2 Å for each metal. Elements past Kr have def2's scalar-relativistic core potentials, and there is no other relativity, no spin–orbit coupling and no counterpoise correction. The second continuum is C-PCM, with 1.2 times the van der Waals radii (1.32 Å for H, and at least 2.4 Å for metals) and no surface tensions. The values in a vacuum are on the same structures. There most ions with two or more negative charges don't bind their last electrons, which only the basis holds in. CCSD(T) is a composite estimate of its basis limit in a vacuum, with ωB97M-V's solvation energy added: Hartree–Fock in quadruple zeta, MP2's correlation extrapolated from triple and quadruple zeta (both by PySCF), and Psi4's DLPNO-CCSD(T) less its local MP2 in triple zeta, with its normal cut-offs, but for a tight one on pairs and looser ones on triples. The bases are jun-cc-pV(n+d)Z for H, B to F and Al to Cl, cc-pwCVnZ for the d block, and aug-cc-pwCVnZ less its highest diffuse shell for the heavier p block, with core potentials from Cu on. The d block's outer cores and the heavier p block's d shells are correlated, and other cores are frozen. On 14 small reactions of ours, the local approximation was 0.014 eV (0.6% of their mean size) from canonical CCSD(T) on average, and at most 0.04 eV (3%), and bound every complex a little too weakly.", "charges_and_bond_orders": "Charges, Wiberg's bond orders (both in intrinsic atomic orbitals) and frontier levels are ωB97M-V's in SMD. Atoms are numbered by their lines in that point's own structure, and angles are in degrees.", "free_energies": "A free energy adds to each method's energy the zero-point and thermal terms of a rigid rotor and harmonic oscillator, with Grimme's free-rotor entropy for soft modes, at 1 mol/L. Each state is the lowest arrangement that was found for it, with no symmetry number or entropy of conformers, so values are for one bond. Changes of conformer and of hydrogen bonds, the moves of protons away from an intermediate's centre or within the reactants' and products' complexes, and a metal's uptake of water are all taken to be fast.", "barriers_and_rates": "The barrier is the largest rise in free energy along the path, from the separate reactants, their complex, or any intermediate that is reached before that rise's top. B3LYP-D4, with estimated thermal terms, judges which minima off the path are so reached. But where such a minimum seemed deep enough to raise the barrier, and its way in lay within about 30 kJ/mol of that top, ωB97M-V at 25 °C settles it for all methods. Every method's barrier is along the path that is lowest by ωB97M-V, which needn't be its own lowest. Rates are Eyring's, with no tunnelling or recrossing. The continuum is that of pure water at 25 °C at every temperature, which is a rough stand-in for a hot or concentrated bath, and its own entropy is counted in the energy. Bringing molecules together costs a gas's entropy here, so a barrier from the separate reactants probably grows too fast with temperature, by roughly 15 kJ/mol in 100 K, and these rates give no reliable activation energy."}, "known_errors": "These calculations missed their check against measurements, in every method. On 31 measured rates of molecules in water, ωB97M-V's barriers are 13 kJ/mol (17%) off on average, which is over a hundredfold in rate. It orders 49 of 53 clearly different pairs of molecules' rates rightly, but its differences are about as far off as the measured ones are large. Against 19 etch rates of Si, Ge and their compounds, each taken as one site's barrier, it's 27 kJ/mol (30%) off, and orders only 16 of 21 clear pairs rightly, so it doesn't predict selectivities. Its 22 activation energies are 30 kJ/mol (51%) too low on average. No molecule tested an oxidation, fluoride's attack on Si, or any bond of Si or Ge but Si–O, and nothing tested HfO₂, ZrO₂, a low-k film or any III–V compound but AlN. For metals, ωB97M-V's barriers are 15 kJ/mol (29%) too low on average for eight exchanges on dissolved Al and Ga. Against nine etch rates of metals' oxides they are 44 (54%) too low, and order only 8 of 14 clear pairs rightly. In our own tests, three new searches in place of the one, with an earlier and less thorough way of following them up, moved 102 barriers by 4 kJ/mol (6%) on average, 13 of them by over 10, and by at most 26. Converging and vibrating the structures again in a triple-zeta basis on every atom moved 21 smaller cases' barriers by 1.2 kJ/mol (1.4%) on average, and by at most 4. The forces leave out the grid's response. Adding it, on a finer grid, moved 34 structures' free energies by 0.3 kJ/mol on average (0.4% of a typical barrier), and by at most 3.", "separate_reactants": {"about": "The zero of every level is the cluster alone at 1 mol/L, and the etchant together with its waters at 1 mol/L, each in the continuum. Its metal has taken up no more water there, so the other levels include any that it then binds. The etchant's waters are arranged as in a further search, for forms with fewer hydrogen bonds, whose softer vibrations lower the free energy. ", "cluster": {"centre": "Mo6", "centre's_charge": 1.97, "centre's_neighbours": [{"atoms": "Mo6–O5", "group": "O(Mo), which leaves", "length_ang": 1.88, "bond_order": 0.76, "charge": -0.8, "hydrogen_bonds_accepted": 0}, {"atoms": "Mo6–O7", "group": "O", "length_ang": 1.697, "bond_order": 1.72, "charge": -0.62, "hydrogen_bonds_accepted": 0, "angle_from_the_leaving_atom": 110}, {"atoms": "Mo6–O8", "group": "O", "length_ang": 1.695, "bond_order": 1.73, "charge": -0.61, "hydrogen_bonds_accepted": 0, "angle_from_the_leaving_atom": 108}, {"atoms": "Mo6–O9", "group": "OH", "length_ang": 1.867, "bond_order": 0.87, "charge": -0.77, "hydrogen_bonds_accepted": 0, "angle_from_the_leaving_atom": 111}], "highest_filled_eV": -11.493, "lowest_empty_eV": -0.696, "imaginary_modes_counted_as_real_per_cm": ["28i"]}, "etchant_with_its_waters": {"molecules": "F⁻ + 6 H₂O", "highest_filled_eV": -11.14, "imaginary_modes_counted_as_real_per_cm": ["4i"]}}, "mechanism": "binding first: the metal takes a new group, beside its waters or in place of one, and the bond breaks afterwards", "lowest_path_found": [{"point": "the reactants' complex", "molecules": "Mo₂H₅O₉⁻ + HF + 4 H₂O", "free_energy_at_25_C_kJ_per_mol": {"ωB97M-V": -19.1, "PBE0-D3(BJ)": -26.4, "r²SCAN-D4": -37.8, "LC-ωPBE-D3(BJ)": -18.2, "ωB97M-V in C-PCM": -63.6}, "energy_without_thermal_terms_by_ωB97M-V_kJ_per_mol": -117.5, "centre": "Mo6", "centre's_charge": 1.88, "centre's_neighbours": [{"atoms": "Mo6–O5", "group": "O(Mo), which leaves", "length_ang": 1.932, "bond_order": 0.63, "charge": -0.81, "hydrogen_bonds_accepted": 0}, {"atoms": "Mo6–O7", "group": "O", "length_ang": 1.705, "bond_order": 1.72, "charge": -0.61, "hydrogen_bonds_accepted": 0, "angle_from_the_leaving_atom": 99}, {"atoms": "Mo6–O8", "group": "O", "length_ang": 1.712, "bond_order": 1.69, "charge": -0.62, "hydrogen_bonds_accepted": 1, "angle_from_the_leaving_atom": 99}, {"atoms": "Mo6–O9", "group": "OH₂", "length_ang": 2.33, "bond_order": 0.21, "charge": -0.78, "hydrogen_bonds_accepted": 0, "angle_from_the_leaving_atom": 79}, {"atoms": "Mo6–O14", "group": "OH₂", "length_ang": 2.393, "bond_order": 0.17, "charge": -0.74, "hydrogen_bonds_accepted": 1, "angle_from_the_leaving_atom": 77}, {"atoms": "Mo6–O16", "group": "OH", "length_ang": 1.924, "bond_order": 0.76, "charge": -0.82, "hydrogen_bonds_accepted": 0, "angle_from_the_leaving_atom": 149}]}, {"point": "saddle 1", "what": "Between the two ends of its descents, Mo6–F10 forms and H24 moves from F10 to O13.", "unstable_mode_per_cm": "370i", "that_mode_mostly_changes": ["Mo6–F10", "F10–H24"], "free_energy_at_25_C_kJ_per_mol": {"ωB97M-V": 1.6, "PBE0-D3(BJ)": -16.9, "r²SCAN-D4": -25.8, "LC-ωPBE-D3(BJ)": 2.0, "ωB97M-V in C-PCM": -29.4}, "energy_without_thermal_terms_by_ωB97M-V_kJ_per_mol": -93.5, "centre": "Mo6", "centre's_charge": 1.94, "centre's_neighbours": [{"atoms": "Mo6–O5", "group": "O(Mo), which leaves", "length_ang": 1.875, "bond_order": 0.78, "charge": -0.83, "hydrogen_bonds_accepted": 0}, {"atoms": "Mo6–O7", "group": "O", "length_ang": 1.71, "bond_order": 1.67, "charge": -0.63, "hydrogen_bonds_accepted": 1, "angle_from_the_leaving_atom": 101}, {"atoms": "Mo6–O8", "group": "O", "length_ang": 1.716, "bond_order": 1.6, "charge": -0.67, "hydrogen_bonds_accepted": 1, "angle_from_the_leaving_atom": 113}, {"atoms": "Mo6–O9", "group": "OH", "length_ang": 1.858, "bond_order": 0.92, "charge": -0.79, "hydrogen_bonds_accepted": 0, "angle_from_the_leaving_atom": 121}, {"atoms": "Mo6–F10", "group": "F", "length_ang": 2.444, "bond_order": 0.14, "charge": -0.66, "hydrogen_bonds_accepted": 1, "angle_from_the_leaving_atom": 76}], "other_changing_bonds": [{"atoms": "F10–H24", "length_ang": 1.22, "bond_order": 0.34}, {"atoms": "O13–H24", "length_ang": 1.138, "bond_order": 0.49}]}, {"point": "intermediate 1", "what": "an intermediate with the bond whole, and a new group other than water on the metal", "molecules": "Mo₂H₄O₈F⁻ + 5 H₂O", "free_energy_at_25_C_kJ_per_mol": {"ωB97M-V": -44.7, "PBE0-D3(BJ)": -48.8, "r²SCAN-D4": -61.2, "LC-ωPBE-D3(BJ)": -43.5, "ωB97M-V in C-PCM": -90.7}, "energy_without_thermal_terms_by_ωB97M-V_kJ_per_mol": -148.7, "centre": "Mo6", "centre's_charge": 1.93, "centre's_neighbours": [{"atoms": "Mo6–O5", "group": "O(Mo), which leaves", "length_ang": 1.9, "bond_order": 0.72, "charge": -0.81, "hydrogen_bonds_accepted": 0}, {"atoms": "Mo6–O7", "group": "O", "length_ang": 1.711, "bond_order": 1.69, "charge": -0.61, "hydrogen_bonds_accepted": 1, "angle_from_the_leaving_atom": 99}, {"atoms": "Mo6–O8", "group": "O", "length_ang": 1.704, "bond_order": 1.75, "charge": -0.6, "hydrogen_bonds_accepted": 0, "angle_from_the_leaving_atom": 99}, {"atoms": "Mo6–O9", "group": "OH₂", "length_ang": 2.302, "bond_order": 0.22, "charge": -0.78, "hydrogen_bonds_accepted": 0, "angle_from_the_leaving_atom": 83}, {"atoms": "Mo6–F10", "group": "F", "length_ang": 1.928, "bond_order": 0.56, "charge": -0.57, "hydrogen_bonds_accepted": 0, "angle_from_the_leaving_atom": 152}, {"atoms": "Mo6–O14", "group": "OH₂", "length_ang": 2.309, "bond_order": 0.22, "charge": -0.78, "hydrogen_bonds_accepted": 0, "angle_from_the_leaving_atom": 81}]}, {"point": "held point 1", "what": "No lower saddle was found for this part, in which Mo6–O5 breaks. In its place this is the structure relaxed with O5–Mo6 held apart, from which DFT falls to the bonded side when it's let go.", "force_left_on_that_bond_eV_per_ang": 0.04, "free_energy_at_25_C_kJ_per_mol": {"ωB97M-V": -1.7, "PBE0-D3(BJ)": -25.6, "r²SCAN-D4": -30.5, "LC-ωPBE-D3(BJ)": -6.0, "ωB97M-V in C-PCM": -32.4}, "energy_without_thermal_terms_by_ωB97M-V_kJ_per_mol": -92.3, "centre": "Mo6", "centre's_charge": 1.94, "centre's_neighbours": [{"atoms": "Mo6–O5", "group": "O(Mo), which leaves", "length_ang": 3.579, "bond_order": 0, "charge": -0.75, "hydrogen_bonds_accepted": 1}, {"atoms": "Mo6–O7", "group": "O", "length_ang": 1.72, "bond_order": 1.59, "charge": -0.73, "hydrogen_bonds_accepted": 0, "angle_from_the_leaving_atom": 172}, {"atoms": "Mo6–O8", "group": "O", "length_ang": 1.731, "bond_order": 1.49, "charge": -0.74, "hydrogen_bonds_accepted": 1, "angle_from_the_leaving_atom": 74}, {"atoms": "Mo6–O9", "group": "O", "length_ang": 1.741, "bond_order": 1.42, "charge": -0.75, "hydrogen_bonds_accepted": 2, "angle_from_the_leaving_atom": 77}, {"atoms": "Mo6–F10", "group": "F", "length_ang": 1.894, "bond_order": 0.59, "charge": -0.56, "hydrogen_bonds_accepted": 0, "angle_from_the_leaving_atom": 64}]}, {"point": "the products' complex", "molecules": "MoH₅O₅F + MoHO₄⁻ + 4 H₂O", "free_energy_at_25_C_kJ_per_mol": {"ωB97M-V": -18.5, "PBE0-D3(BJ)": -18.4, "r²SCAN-D4": -35.4, "LC-ωPBE-D3(BJ)": -14.0, "ωB97M-V in C-PCM": -56.4}, "energy_without_thermal_terms_by_ωB97M-V_kJ_per_mol": -120.5, "centre": "Mo6", "centre's_charge": 1.93, "centre's_neighbours": [{"atoms": "Mo6–O5", "group": "OH(Mo), which leaves", "length_ang": 6.491, "bond_order": 0, "charge": -0.82, "hydrogen_bonds_accepted": 0}, {"atoms": "Mo6–O7", "group": "O", "length_ang": 1.703, "bond_order": 1.75, "charge": -0.6, "hydrogen_bonds_accepted": 0}, {"atoms": "Mo6–O8", "group": "O", "length_ang": 1.716, "bond_order": 1.65, "charge": -0.64, "hydrogen_bonds_accepted": 1}, {"atoms": "Mo6–O9", "group": "OH", "length_ang": 1.906, "bond_order": 0.77, "charge": -0.78, "hydrogen_bonds_accepted": 1}, {"atoms": "Mo6–F10", "group": "F", "length_ang": 1.928, "bond_order": 0.57, "charge": -0.57, "hydrogen_bonds_accepted": 0}, {"atoms": "Mo6–O13", "group": "OH₂", "length_ang": 2.314, "bond_order": 0.21, "charge": -0.77, "hydrogen_bonds_accepted": 0}, {"atoms": "Mo6–O14", "group": "OH₂", "length_ang": 2.33, "bond_order": 0.21, "charge": -0.77, "hydrogen_bonds_accepted": 0}]}], "barrier": {"at_25_C_kJ_per_mol": {"ωB97M-V": 43.0, "PBE0-D3(BJ)": 30.4, "r²SCAN-D4": 30.7, "LC-ωPBE-D3(BJ)": 37.5, "ωB97M-V in C-PCM": 58.3}, "range_over_the_methods_kJ_per_mol": 27.9, "that_range_as_percent_of_ωB97M-V's_barrier": 65, "by_ωB97M-V_it_runs": "from intermediate 1 to held point 1", "its_parts_by_ωB97M-V_kJ_per_mol": {"energy_in_a_vacuum": 78.9, "the_continuum": -22.5, "zero_point_energy": -11.3, "thermal_enthalpy": -1.0, "minus_T_times_entropy": -1.1}, "the_same_rise_by_the_structures'_B3LYP-D4_kJ_per_mol": 30.6}, "rates": [{"celsius": 25, "barrier_by_ωB97M-V_kJ_per_mol": 43.0, "log10_of_the_rate_per_second_with_1_mol_per_L_of_etchant": {"ωB97M-V": 5.3, "PBE0-D3(BJ)": 7.5, "r²SCAN-D4": 7.4, "LC-ωPBE-D3(BJ)": 6.2, "ωB97M-V in C-PCM": 2.6}}, {"celsius": 80, "barrier_by_ωB97M-V_kJ_per_mol": 43.5, "log10_of_the_rate_per_second_with_1_mol_per_L_of_etchant": {"ωB97M-V": 6.4, "PBE0-D3(BJ)": 8.3, "r²SCAN-D4": 8.3, "LC-ωPBE-D3(BJ)": 7.2, "ωB97M-V in C-PCM": 4.2}}], "net_reaction": {"about": "That bond's reaction with the neutral reagent, between separate molecules in the continuum with no explicit water, each at 1 mol/L but for water, which is pure. Against eight measured equilibria, ωB97M-V's net reactions are 28 kJ/mol (109%) too favourable for the four in which HF replaces a borate's OH, and 6 (47%) off on average for the rest. Against the NBS tables (Wagman et al., J. Phys. Chem. Ref. Data 11, Suppl. 2, 1982), ωB97M-V in SMD hydrates a lone HF 14 kJ/mol (43%) too weakly, and a water 4 kJ/mol (16%) too strongly, which by itself makes the side with HF too high.", "smiles": "F + [O]=[Mo](=[O])([OH])[O][Mo](=[O])(=[O])[OH] >> [O]=[Mo](=[O])([OH])[F] + [O]=[Mo](=[O])([OH])[OH]", "free_energy_at_25_C_kJ_per_mol": {"ωB97M-V": -15.1, "PBE0-D3(BJ)": -8.4, "r²SCAN-D4": -15.9, "LC-ωPBE-D3(BJ)": -12.6, "CCSD(T)": 0.5, "ωB97M-V in C-PCM": -13.3}, "energy_without_thermal_terms_by_ωB97M-V_kJ_per_mol": -7.0}, "other_saddles_or_held_points": {"about": "These are the structures' own B3LYP-D4 energies, with no thermal terms, above the reactants' complex. None is on the paths above.", "list": [{"between": ["intermediate 1", "an intermediate with the bond whole, and a new group other than water on the metal"], "is_a_saddle": true, "energy_kJ_per_mol": 3.0, "changing_bonds_ang": ["O–H 1.20", "O–H 1.22"]}, {"between": ["the products' complex", "an intermediate with the bond whole, and a new group other than water on the metal"], "is_a_saddle": true, "energy_kJ_per_mol": 26.4, "changing_bonds_ang": ["O–Mo 3.18"]}]}, "starts_in_the_search": 9583, "doubts": ["Some of these results are doubtful; see the notes after them."], "series": ["MO₂(OH)–OMO₂OH, in which what changes is the element M", "MoO₂(OH)–OMoO₂OH with each etchant"], "structures_ang": {"the separate cluster": ["O 0.013 0.832 -2.370", "Mo 0.244 -0.690 -1.662", "O 1.974 -1.318 -1.981", "O -0.847 -1.778 -2.377", "O -0.124 -0.597 0.179", "Mo -0.273 0.577 1.640", "O 0.750 1.913 1.423", "O 0.221 -0.248 3.037", "O -2.016 1.222 1.820", "H 2.702 -0.685 -2.125", "H -2.645 0.774 2.417"], "the reactants' complex": ["O 1.710 0.938 1.725", "Mo 0.774 1.880 0.542", "O 1.848 2.663 -0.569", "O -0.193 3.060 1.372", "O -0.311 0.760 -0.428", "Mo -1.610 -0.452 -1.189", "O -2.917 0.631 -1.354", "O -0.946 -0.587 -2.761", "O -2.156 -0.595 1.072", "F 3.697 -0.289 1.082", "O 0.162 -1.407 2.301", "O 1.735 0.845 -2.910", "O -2.698 1.901 1.984", "O 0.125 -1.909 -0.421", "O 2.531 -1.261 -1.291", "O -2.512 -2.150 -1.124", "H 1.749 1.568 -2.254", "H -1.868 2.393 1.797", "H -2.387 0.313 1.409", "H -1.386 -0.883 1.625", "H 1.045 -1.674 -0.757", "H -3.036 -2.304 -0.321", "H -3.371 2.329 1.432", "H 0.693 -0.584 2.301", "H -0.038 -2.825 -0.694", "H 3.020 -0.905 -0.523", "H 0.806 0.551 -2.938", "H 2.352 -0.487 -1.877", "H 2.880 0.234 1.374", "H 0.302 -1.757 1.394"], "saddle 1": ["O 0.885 3.190 -0.478", "Mo 0.181 2.076 0.655", "O 1.170 1.999 2.086", "O -1.415 2.608 1.092", "O 0.044 0.341 -0.092", "Mo 0.183 -0.887 -1.501", "O -0.578 -0.010 -2.756", "O -0.807 -2.272 -1.284", "O 1.831 -1.272 -2.265", "F 1.427 -1.926 0.327", "O 2.841 0.595 -3.767", "O -0.067 0.021 3.690", "O 0.112 -2.158 2.269", "O -2.562 0.410 2.554", "O 0.891 2.417 -3.197", "O -2.295 -2.048 1.125", "H -0.995 0.209 3.399", "H 2.233 -0.588 -2.908", "H 0.137 -1.313 2.834", "H 2.787 0.423 -4.720", "H 0.459 0.725 3.252", "H -0.826 -2.206 1.925", "H -2.960 -2.740 1.263", "H 0.767 -2.031 1.347", "H -2.307 1.176 1.999", "H -2.537 -0.365 1.955", "H 0.231 1.699 -3.136", "H 0.949 2.752 -2.276", "H -1.976 -2.160 0.205", "H 2.199 1.333 -3.597"], "intermediate 1": ["O 0.984 1.814 1.139", "Mo 0.815 1.869 -0.605", "O 2.375 1.662 -1.350", "O 0.117 3.392 -1.065", "O -0.311 0.503 -1.178", "Mo -1.575 -0.891 -1.446", "O -3.007 0.045 -1.402", "O -1.307 -1.190 -3.102", "O -1.634 -0.883 0.855", "F -2.343 -2.608 -1.020", "O 2.420 -0.258 2.219", "O 2.551 -1.084 -2.039", "O 0.607 -2.173 1.680", "O 0.295 -2.175 -1.013", "O -1.753 1.585 1.925", "O -2.719 2.781 -0.412", "H 2.589 -0.131 -1.805", "H 0.669 -2.917 2.298", "H -1.689 0.024 1.268", "H -0.878 -1.344 1.292", "H 3.353 -1.469 -1.654", "H -2.860 1.928 -0.865", "H 1.322 -1.527 1.929", "H 1.953 0.525 1.837", "H 0.479 -2.302 -0.050", "H 1.125 -1.774 -1.388", "H -0.794 1.771 1.857", "H -2.142 2.080 1.166", "H -1.862 3.104 -0.751", "H 3.219 -0.357 1.679"], "held point 1": ["O 2.141 2.209 0.877", "Mo 0.545 1.739 0.360", "O -0.297 1.015 1.718", "O -0.387 3.243 -0.260", "O 0.669 0.560 -0.908", "Mo -2.094 -1.476 -1.924", "O -3.299 -2.502 -2.597", "O -1.383 -2.291 -0.571", "O -2.852 -0.006 -1.381", "F -0.794 -1.098 -3.248", "O -0.170 -1.701 1.810", "O 2.284 -1.959 1.268", "O -2.420 2.692 -1.856", "O 2.156 -1.652 -1.281", "O 3.518 0.152 2.102", "O -3.082 0.736 1.329", "H -1.165 3.076 -0.882", "H -0.637 -1.944 0.975", "H 1.271 -1.875 1.525", "H -0.267 -0.718 1.861", "H 2.764 -1.131 1.630", "H 2.309 -1.884 0.245", "H -2.583 1.729 -1.732", "H -2.174 2.786 -2.789", "H 1.628 -0.813 -1.264", "H 2.997 -1.422 -1.705", "H 3.068 0.937 1.705", "H 3.450 0.274 3.062", "H -2.134 0.859 1.542", "H -3.065 0.466 0.388"], "the products' complex": ["O -0.671 -2.163 1.447", "Mo -1.354 -0.774 2.255", "O -1.602 0.483 1.067", "O -0.234 -0.188 3.436", "O -2.999 -1.290 3.046", "Mo 1.430 -0.516 -1.635", "O 2.997 0.148 -1.595", "O 0.830 -0.124 -3.194", "O 0.561 0.817 -0.585", "F 1.906 -2.343 -2.026", "O -2.662 -0.014 -1.500", "O 2.093 2.543 0.861", "O -0.548 -1.664 -1.280", "O 1.870 -1.444 0.457", "O -1.354 1.678 -3.260", "O 2.384 0.296 2.436", "H 1.516 3.226 1.233", "H -0.262 0.660 -0.061", "H -1.352 -1.093 -1.437", "H -2.286 0.665 -2.110", "H 1.506 2.000 0.280", "H 2.317 1.170 1.981", "H -0.656 -1.988 -0.358", "H -3.378 -0.748 3.761", "H 1.087 -1.888 0.844", "H 2.122 -0.770 1.152", "H -1.746 1.731 -4.146", "H -0.573 1.096 -3.365", "H 1.523 0.187 2.891", "H -2.466 0.309 -0.597"]}, "notes_on_the_results": {"doubts": ["The highest point of the climb is held point 1, and no saddle, so the barrier is only a rough one."]}, "run_times": ["search by a learned potential (OrbMol-v2) plus a model of solvation (30 atoms): 720 s on 32 vCPUs (AMD EPYC).", "convergence of saddles, with the descents to their ends, by B3LYP-D4 in C-PCM water, in PySCF, 8 runs (30 atoms): 386 to 3,085 s each on 16 vCPUs (AMD EPYC).", "relaxation of the lowest candidates by B3LYP-D4 in C-PCM water, in PySCF, 8 runs (30 atoms): 199 to 1,279 s each on 16 vCPUs (AMD EPYC, Intel Xeon).", "search by a learned potential (OrbMol-v2) plus a model of solvation, 6 runs (11 to 30 atoms): 103 to 1,261 s each on 16 vCPUs (AMD EPYC, Intel Xeon).", "vibrations by B3LYP-D4 in C-PCM water, in PySCF, 7 runs (30 atoms): 1,122 to 1,564 s each on 32 vCPUs (AMD EPYC, Intel Xeon).", "def2-TZVPD single points in PySCF, in four functionals in SMD water, and in ωB97M-V also in C-PCM and a vacuum, 10 runs (30 atoms): 1,193 to 2,096 s each on 8 vCPUs (AMD EPYC, Intel Xeon).", "relaxed scan of a bond by B3LYP-D4 in C-PCM water, in PySCF (30 atoms): 3,531 s on 16 vCPUs (AMD EPYC).", "relaxation of the lowest candidates by B3LYP-D4 in C-PCM water, in PySCF (11 atoms): 548 s on 8 vCPUs (Intel Xeon).", "vibrations by B3LYP-D4 in C-PCM water, in PySCF, 2 runs (11 to 19 atoms): 165 to 385 s each on 16 vCPUs (AMD EPYC).", "relaxation of the lowest candidates by B3LYP-D4 in C-PCM water, in PySCF, 4 runs (2 to 19 atoms): 12 to 289 s each on 4 vCPUs (AMD EPYC).", "search by a learned potential (OrbMol-v2) plus a model of solvation, 3 runs (2 to 7 atoms): 11 to 157 s each on 4 vCPUs (AMD EPYC).", "vibrations by B3LYP-D4 in C-PCM water, in PySCF, 3 runs (2 to 7 atoms): 7 to 69 s each on 4 vCPUs (AMD EPYC, Intel Xeon).", "def2-TZVPD single points in PySCF, in four functionals in SMD water, and in ωB97M-V also in C-PCM and a vacuum, 5 runs (2 to 19 atoms): 11 to 608 s each on 4 vCPUs (AMD EPYC, Intel Xeon)."]}